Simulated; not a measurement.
{"series": "Exchange of X in Sn(NMe2)3X with HF, in the gas", "what_changes": "the ligand X", "about": "These values are gathered from the members' own records, and the series may have further members that aren't given here. A pair of members is compared in the methods that have both. The methods disagree on it if two put it in opposite orders, each by more than any stated margin, and it's otherwise too close to tell if one is within that margin. Signs are counted likewise. A percentage is null where the mean size is within the margin. Agreement between methods doesn't show that they're right.", "quantities": [{"quantity": "the reaction's enthalpy at 298 K, in kJ/mol", "methods_and_checks": ["Single points, in Gaussian bases, on PBE0-D3(BJ) structures, with shared vibrational and spin–orbit terms. CCSD(T) is in a triple-zeta basis, with MP2's correction to quadruple zeta. A member may never have been made. The check that follows covers only the members that are marked as within it. On 30 measured exchange enthalpies (nearly all the mean, per ligand, of replacing all of a centre's halides, methyls or hydrides with HF or water), ωB97M-V is off by a mean of 5 kJ/mol (11%), and passes the marks that were set beforehand."], "members": [{"member": "SnMe(NMe2)3 (X = Me)", "ωB97M-V": -84.5, "PBE0-D3(BJ)": -79.2, "r²SCAN-D4": -95.1, "ωB97M(2)": -86.1, "CCSD(T)": -78.5}, {"member": "Sn(iPr)(NMe2)3 (X = iPr, isopropyl)", "ωB97M-V": -86.4, "PBE0-D3(BJ)": -81.5, "r²SCAN-D4": -97.3, "ωB97M(2)": -87.5, "CCSD(T)": -78.3}, {"member": "Sn(tBu)(NMe2)3 (X = tBu, tert-butyl)", "ωB97M-V": -91.2, "PBE0-D3(BJ)": -86.2, "r²SCAN-D4": -102.5, "ωB97M(2)": -92.2, "CCSD(T)": -82.6}, {"member": "Sn(NMe2)4 (X = NMe2, dimethylamido)", "ωB97M-V": -65.3, "PBE0-D3(BJ)": -63.4, "r²SCAN-D4": -73.6, "ωB97M(2)": -63.8, "CCSD(T)": -55.3}], "agreement": {"margin": 4.0, "all methods": {"on_each_member's_sign": {"agree": 4, "disagree": 0}, "on_each_pair's_order": {"agree": 5, "disagree": 0, "too_close_to_tell": 1}}, "PBE0-D3(BJ) against ωB97M-V": {"on_each_member's_sign": {"agree": 4, "disagree": 0}, "on_each_pair's_order": {"agree": 5, "disagree": 0, "too_close_to_tell": 1}, "mean_difference": 4.28, "mean_absolute_difference_as_percent_of_the_mean_size": 5.2, "mean_absolute_difference_in_changes_between_members_as_percent_of_their_mean_size": 12.9}, "r²SCAN-D4 against ωB97M-V": {"on_each_member's_sign": {"agree": 4, "disagree": 0}, "on_each_pair's_order": {"agree": 5, "disagree": 0, "too_close_to_tell": 1}, "mean_difference": -10.3, "mean_absolute_difference_as_percent_of_the_mean_size": 12.6, "mean_absolute_difference_in_changes_between_members_as_percent_of_their_mean_size": 11.7}, "ωB97M(2) against ωB97M-V": {"on_each_member's_sign": {"agree": 4, "disagree": 0}, "on_each_pair's_order": {"agree": 5, "disagree": 0, "too_close_to_tell": 1}, "mean_difference": -0.55, "mean_absolute_difference_as_percent_of_the_mean_size": 1.6, "mean_absolute_difference_in_changes_between_members_as_percent_of_their_mean_size": 11.8}, "CCSD(T) against ωB97M-V": {"on_each_member's_sign": {"agree": 4, "disagree": 0}, "on_each_pair's_order": {"agree": 5, "disagree": 0, "too_close_to_tell": 1}, "mean_difference": 8.18, "mean_absolute_difference_as_percent_of_the_mean_size": 10.0, "mean_absolute_difference_in_changes_between_members_as_percent_of_their_mean_size": 15.7}}}, {"quantity": "the saddle point's enthalpy over the separate reactants at 298 K, in kJ/mol", "methods_and_checks": ["Single points, in Gaussian bases, on PBE0-D3(BJ) structures, with shared vibrational and spin–orbit terms. CCSD(T) is in a triple-zeta basis, with MP2's correction to quadruple zeta. A member may never have been made. The check that follows covers only the members that are marked as within it. A check on 9 measured activation energies (of β-hydride elimination from alkyls of B, Al and Ga, and of the decay of SiH4, Si2H6 and GeH4) missed its marks, as only 5 gave a saddle in PBE0. With ωB97M-V added for such saddles, 9 of the same cases give one, and ωB97M-V is off by a mean of 10 kJ/mol (6.3%), and most on Si2H6, whose saddle lies under its products. Its changes between like molecules are 83% off, and too few are clear for a verdict. Any complex of the two reactants isn't calculated here. Where a Lewis acid meets a base such as NH3 or H2O, the barrier from their complex can be higher by 100 kJ/mol or more."], "members": [{"member": "SnMe(NMe2)3 (X = Me)", "ωB97M-V": 84.3, "PBE0-D3(BJ)": 80.4, "r²SCAN-D4": 61.6, "ωB97M(2)": 89.4, "CCSD(T)": 96.1}, {"member": "Sn(iPr)(NMe2)3 (X = iPr, isopropyl)", "ωB97M-V": 88.5, "PBE0-D3(BJ)": 83.0, "r²SCAN-D4": 62.9, "ωB97M(2)": 92.5, "CCSD(T)": 98.9}, {"member": "Sn(tBu)(NMe2)3 (X = tBu, tert-butyl)", "ωB97M-V": 99.4, "PBE0-D3(BJ)": 97.5, "r²SCAN-D4": 75.6, "ωB97M(2)": 104.0, "CCSD(T)": 111.5}, {"member": "Sn(NMe2)4 (X = NMe2, dimethylamido)", "note": "The saddle lies below the separate reactants, which first bind to each other.", "ωB97M-V": -55.1, "PBE0-D3(BJ)": -59.1, "r²SCAN-D4": -68.4, "ωB97M(2)": -52.7, "CCSD(T)": -48.4}], "agreement": {"margin": 4.0, "all methods": {"on_each_member's_sign": {"agree": 4, "disagree": 0}, "on_each_pair's_order": {"agree": 5, "disagree": 0, "too_close_to_tell": 1}}, "PBE0-D3(BJ) against ωB97M-V": {"on_each_member's_sign": {"agree": 4, "disagree": 0}, "on_each_pair's_order": {"agree": 5, "disagree": 0, "too_close_to_tell": 1}, "mean_difference": -3.82, "mean_absolute_difference_as_percent_of_the_mean_size": 4.7, "mean_absolute_difference_in_changes_between_members_as_percent_of_their_mean_size": 2.3}, "r²SCAN-D4 against ωB97M-V": {"on_each_member's_sign": {"agree": 4, "disagree": 0}, "on_each_pair's_order": {"agree": 5, "disagree": 0, "too_close_to_tell": 1}, "mean_difference": -21.4, "mean_absolute_difference_as_percent_of_the_mean_size": 26.1, "mean_absolute_difference_in_changes_between_members_as_percent_of_their_mean_size": 8.1}, "ωB97M(2) against ωB97M-V": {"on_each_member's_sign": {"agree": 4, "disagree": 0}, "on_each_pair's_order": {"agree": 5, "disagree": 0, "too_close_to_tell": 1}, "mean_difference": 4.03, "mean_absolute_difference_as_percent_of_the_mean_size": 4.9, "mean_absolute_difference_in_changes_between_members_as_percent_of_their_mean_size": 1.9}, "CCSD(T) against ωB97M-V": {"on_each_member's_sign": {"agree": 4, "disagree": 0}, "on_each_pair's_order": {"agree": 5, "disagree": 0, "too_close_to_tell": 1}, "mean_difference": 10.2, "mean_absolute_difference_as_percent_of_the_mean_size": 12.5, "mean_absolute_difference_in_changes_between_members_as_percent_of_their_mean_size": 3.8}}}]}